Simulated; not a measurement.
{"formula": "Cs4GeSe4", "space_group": "P4_2/nmc", "property": "spin–orbit splittings at the band edges", "method": {"name": "r²SCAN with spin–orbit coupling", "program": "dft", "known_error": "In our tests on 11 semiconductors with no atom heavier than tellurium, r²SCAN's split-off energies were typically 5% under the measured ones (in Carrier and Wei, arXiv:cond-mat/0403409), while its gaps are usually too narrow, and its spin splittings have had only one test against measurement (Sakano et al., arXiv:1205.3005)."}, "notes": ["The bands, and so the gap, were made self-consistent with spin–orbit coupling, with no atom moved.", "The crystal has an inversion, which with time reversal keeps every level twofold, so no band's spins are split.", "Coordinates of k are in the reciprocal axes of the conventional cell.", "The remaining notes are on the crystal's structure and ground state.", "The gap in r²SCAN+rVV10 is typically 20 to 30% too narrow, by our tests."], "caution": "The crystal's structure or ground state is in some doubt; see the notes after the results.", "structure": {"origin_choice": 2, "cell": {"a": 9.894, "c": 7.351}, "sites": [["Cs", "8g", 0.25, 0.0291, 0.5898], ["Ge", "2a", 0.75, 0.25, 0.75], ["Se", "8g", 0.25, 0.5495, 0.0732]], "relaxed_in": "r²SCAN+rVV10", "starting_structure": "a calculated one from the Alexandria database"}, "values": {"r²SCAN_gap_without_the_coupling_eV": 2.41, "r²SCAN_gap_with_the_coupling_eV": 2.34, "valence_top_at": "Γ", "conduction_bottom_at": "near k = (0, 0, 0.35)", "valence_spin_splitting_meV": 0, "valence_spin_splitting_coefficient_α_eV_Å": 0, "conduction_spin_splitting_meV": 0, "conduction_spin_splitting_coefficient_α_eV_Å": 0}, "ground_state": {"method": "r²SCAN+rVV10", "program": "dft", "energy_above_hull_meV_per_atom": 16, "magnetic_order": "none"}, "notes_on_the_results": {"notes": ["Without the coupling, neither edge is a threefold level that lies clear of the other bands, so no split-off energy is given.", "The remaining notes are on the crystal's structure and ground state.", "The crystal lies 16 meV per atom above another structure of this formula, one built by analogy with a form of Cs₄SiSe₄, in space group P-43n."]}, "run_times": {"this_property": ["r²SCAN single point, 2 runs (18 atoms): 20 s (3×3×3 k-mesh) and 30 s (54 k-points) on 4 vCPUs (Intel Xeon).", "r²SCAN single point with band energies, 2 runs (18 atoms, 3×3×3 k-mesh): 21 s (bands at 18 k-points) and 23 s (bands at 32 k-points) on 16 vCPUs (Intel Xeon).", "r²SCAN+SOC single point with band energies (18 atoms, 3×3×3 k-mesh, with a search for the band edges over many further k-points): 54 s on 16 vCPUs (Intel Xeon).", "Together these used 29 vCPU-minutes."]}}